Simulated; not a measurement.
{"formula": "K3PmTb2Te6", "space_group": "C2/m", "property": "relaxed structure and formation energy", "method": {"name": "r²SCAN+rVV10", "program": "our DFT code"}, "notes": ["A learned potential took the relaxation's first steps, and DFT finished it. No distortion of lower symmetry was looked for, except any that an order of spins or orbitals brings, so the crystal may be unstable against one.", "The values with spin–orbit coupling rest on a further run, with no atom moved. All the others leave it out. In our tests on six compounds, our DFT code and VASP differed by 0.01 eV per atom on average in the coupling's effect on the formation energy.", "The hull is built from a list of measured and predicted phases of these elements, in the same method. Most of those were relaxed by a learned potential and then loosely by DFT, which in a few left the potential's cell as it was.", "The density takes Pm's mass number as 145.", "A label such as K1 counts that element's sites, in the structure's order.", "The formation energy is relative to bcc K, double hcp Pm, hcp Tb (taken without spin, though weak 5d moments would lower that metal by about 20 meV per atom in r²SCAN with 4f frozen) and trigonal Te.", "Our list of phases has no other structure of this formula, so none was compared.", "Pm and Tb are calculated as trivalent, with their 4f electrons held in the core, so those moments and levels are left out. Their PAW files are pslibrary's, regenerated with an added f projector that was set by agreement with VASP.", "Holding 4f in the core leaves false steps in formation energy from one lanthanide to the next. The energy above the hull mostly cancels these steps. A frozen 4f shell overstates the lanthanides' contraction. In our r²SCAN tests against measured cells, insulators' volumes were typically 2% too large with Pr or Nd and 1 to 2% too small with Dy to Tm, against 0.5% too large with Y, La or Lu.", "Promethium has no stable isotope, so this crystal is radioactive.", "The gap in r²SCAN+rVV10 is typically 20 to 30% too narrow, by our tests.", "With spin–orbit coupling a gap in r²SCAN+rVV10 is usually too narrow, so it needn't be nearer the real one than the gap without.", "Its values with spin–orbit coupling are our DFT code's without it, plus the changes that VASP finds in r²SCAN, since our DFT code can't add it with our PAW files that hold 4f electrons in the core."], "values": {"formation_energy_eV_per_atom": -1.666, "energy_above_hull_meV_per_atom": 1, "band_gap_eV": 1.52, "gap_is_direct": false, "least_direct_gap_eV": 2.12, "density_g_per_cm3": 5.25, "volume_Å3_per_atom": 35.5, "magnetic_order_without_4f_moments": "none", "formation_energy_with_spin_orbit_eV_per_atom": -1.652, "band_gap_with_spin_orbit_eV": 1.22, "least_direct_gap_with_spin_orbit_eV": 2.0, "dimensions_of_bonding": 3, "is_polar": false, "nearest_neighbours_Å": {"Tb–Te": 3.1, "Pm–Te": 3.15, "K–Te": 3.45}, "neighbours": {"K1": "6 Te (2 at 3.45 and 4 at 3.49 Å) [KTe₆ octahedron, angles 80 to 100°]", "K2": "6 Te (2 at 3.47, 2 at 3.48 and 2 at 3.50 Å) [KTe₆ octahedron, angles 80 to 101°]", "Pm": "6 Te (2 at 3.15 and 4 at 3.16 Å) [PmTe₆ octahedron]", "Tb": "6 Te (2 at 3.10 and 4 at 3.11 Å) [TbTe₆ octahedron]", "Te1": "2 Tb at 3.11 Å, 1 Pm at 3.15 Å and 3 K (1 at 3.45 and 2 at 3.48 Å)", "Te2": "2 Tb at 3.10 and 3.11 Å, 1 Pm at 3.16 Å and 3 K (1 at 3.47, 1 at 3.49 and 1 at 3.50 Å)"}, "lowest_mixture_of_other_formulas": [{"formula": "KTbTe2", "space_group": "R-3m", "share_of_atoms": 0.667, "formation_energy_eV_per_atom": -1.663, "structure_is_by_analogy": true}, {"formula": "KPmTe2", "space_group": "R-3m", "share_of_atoms": 0.333, "formation_energy_eV_per_atom": -1.674, "structure_is_by_analogy": true}], "energy_above_that_mixture_meV_per_atom": 1}, "structure": {"cell": {"a": 7.79, "b": 13.493, "c": 8.511, "beta": 107.77}, "sites": [["K", "2a", 0, 0, 0], ["K", "4g", 0, 0.3351, 0], ["Pm", "2d", 0, 0.5, 0.5], ["Tb", "4h", 0, 0.1669, 0.5], ["Te", "4i", 0.2327, 0, 0.7135], ["Te", "8j", 0.2406, 0.3308, 0.7141]], "relaxed_in": "r²SCAN+rVV10", "before_relaxation": {"source": "a calculated one from the Alexandria database", "space_group": "C2/m", "cell": {"a": 7.86, "b": 13.614, "c": 8.655, "beta": 107.62}, "sites": [["K", "2a", 0, 0, 0], ["K", "4g", 0, 0.3347, 0], ["Pm", "2d", 0, 0.5, 0.5], ["Tb", "4h", 0, 0.1668, 0.5], ["Te", "4i", 0.2319, 0, 0.7105], ["Te", "8j", 0.2393, 0.3309, 0.7107]]}}, "notes_on_the_results": {"notes": ["Through its 6 Te, Pm shares edges with 6 Tb. Through its 6 Te, Tb shares edges with 3 Pm and 3 Tb. That count leaves out K.", "No moments survive from a start with parallel spins.", "The band gap is indirect, from Γ to the zone-boundary point k = (0, 1, 0). The least direct gap lies at a point near k = (0, 0.84, 0). Here k is in the reciprocal axes of the conventional cell.", "In VASP's r²SCAN, the gap with spin–orbit coupling is 1.26 eV, against 1.56 eV without it. Its band edges weren't searched for again with spin–orbit coupling, so its gap with that may be too wide."], "on_the_method": {"known_error": "On compounds with a large volume per atom in our tests, it missed measured formation enthalpies by 0.06 eV per atom and volumes by 1.7% on average. Its competing phases and elements may have used any of our builds. Put on one zero, their energies agreed within 0.13 meV per atom in nine of ten, but about one magnetic run in fifty ended in another state."}}, "run_times": {"relaxation_and_ground_state": ["The learned potential PET-OMat, first guess at the structure, which DFT may not use (12 atoms): 12 s on 4 vCPUs (Intel Xeon).", "Our DFT code, r²SCAN+rVV10 single point (12 atoms, 3×3×3 k-mesh, spin-polarised): 72 s on 4 vCPUs (Intel Xeon).", "Our DFT code, r²SCAN+rVV10 relaxation, 2 runs (12 atoms): 12 s (100 k-points, 2 steps) and 20 s (3×3×3 k-mesh, 6 steps) on 16 vCPUs.", "Our DFT code, r²SCAN+rVV10 single point with band energies, 3 runs (12 atoms, 3×3×3 k-mesh): from 9 s (bands at 31 k-points) to 25 s (bands at 81 k-points) on 16 vCPUs (Intel Xeon), summing to 45 s."]}}